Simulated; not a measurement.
{"formula": "W5Mn", "space_group": "Cmmm", "property": "Bader charges", "method": {"name": "r²SCAN, with Bader's analysis of the density", "program": "our DFT code", "known_error": "In our tests on over 100 crystals, our DFT code's and VASP's mean charges of an element differed by 0.01 e in the median, and by about 0.3 e at most, in perchlorates, where our DFT code's match a calculation with all the electrons."}, "notes": ["A Bader charge is not an oxidation state: in a salt it's usually smaller, and in an alloy it also counts how the atoms share the space.", "Our own script averages the atoms' charges, and gives any maximum of the density on a bond between two like atoms of a non-metal or metalloid to those atoms.", "Electrons between the atoms, as in an electride, count as an atom's unless the density has a maximum there.", "The values leave out spin–orbit coupling.", "The remaining notes are on the crystal's structure and ground state.", "r²SCAN can give a metal moments that are too large, or that the real one lacks, and can choose the wrong order."], "values": {"mean_charges_e": {"W": -0.05, "Mn": 0.24}, "mean_basin_volumes_Å3": {"W": 16.2, "Mn": 11.5}}, "structure": {"cell": {"a": 4.422, "b": 13.242, "c": 3.157}, "sites": [["W", "2a", 0, 0, 0], ["W", "4i", 0, 0.3346, 0], ["W", "4j", 0, 0.1645, 0.5], ["Mn", "2c", 0.5, 0, 0.5]], "relaxed_in": "r²SCAN", "starting_structure": "a calculated one from the Alexandria database"}, "ground_state": {"method": "r²SCAN", "program": "our DFT code", "energy_above_hull_meV_per_atom": 106, "magnetic_order": "ferromagnetic"}, "run_times": {"this_property": ["Our DFT code, r²SCAN single point with Bader charges (6 atoms, 972 k-points, spin-polarised): 70 s on 4 vCPUs (AMD EPYC)."]}}